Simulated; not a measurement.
{"formula": "SrTiSiO5", "space_group": "C2/c", "property": "Seebeck coefficient against doping and temperature", "of": {"carriers": "holes"}, "method": {"name": "Boltzmann equation at a constant relaxation time, on HSE06's bands with spin–orbit coupling, as our own script fitted them to its levels and r²SCAN's", "program": "The DFT code and BoltzTraP2 26.3.1", "known_error": "In our only tests with gaps over 1 eV in r²SCAN, on three oxides and TiCoSb, whose gaps reach 2.2 eV, it fell short of all 14 measured coefficients, typically by a third."}, "notes": ["BoltzTraP2 interpolated the bands from 346 k-points that symmetry leaves distinct, and misses further points near the edges by about 2 meV.", "Each mass is that of one parabolic band with as many holes and the same conductivity or Seebeck coefficient.", "The values without an axis are for grains of all orientations side by side. In so low a symmetry the axes are the conductivity's principal ones, which are found anew at each doping and temperature.", "While one sign of carrier conducts, the coefficient depends on how the relaxation time changes with energy, and not on its length. The second set of values has scattering in proportion to the density of states, which in doped crystals missed measurements by more, nearly always falling short, and sometimes had the wrong sign.", "Doping only moves the Fermi level in the static crystal's bands, which is crude at 10²¹ per cm³. Phonon drag and polarons are left out, and whether the crystal can be so doped or so heated isn't calculated.", "The remaining notes are on the crystal's structure and ground state.", "In a wide-gap oxide of Ti, V, Nb, Ta, Mo or W, the gap in r²SCAN is typically 0 to 15% below the measured edge of absorption, by our tests."], "caution": "Some of these results are doubtful; see the notes after them.", "structure": {"cell": {"a": 6.701, "b": 8.917, "c": 7.115, "beta": 113.64}, "sites": [["Sr", "4e", 0, 0.3314, 0.25], ["Ti", "4a", 0, 0, 0], ["Si", "4e", 0, 0.6858, 0.25], ["O", "4e", 0, 0.0611, 0.25], ["O", "8f", 0.0929, 0.2091, 0.6133], ["O", "8f", 0.1892, 0.4262, 0.9047]], "relaxed_in": "r²SCAN", "starting_structure": "a calculated one from the Alexandria database"}, "values": {"net_doping_per_cm3": [1e+18, 1e+19, 1e+20, 1e+21], "seebeck_coefficient_microvolt_per_K": {"300 K": [701, 503, 310, 143], "600 K": [802, 604, 406, 216], "900 K": [845, 647, 449, 252]}, "seebeck_coefficient_with_scattering_by_density_of_states_microvolt_per_K": {"300 K": [613, 416, 224, 72], "600 K": [728, 530, 333, 151], "900 K": [791, 592, 395, 204]}, "seebeck_coefficient_by_axis_microvolt_per_K": {"best conducting": {"300 K": [705, 507, 313, 144], "600 K": [804, 606, 408, 217], "900 K": [846, 648, 450, 253]}, "second": {"300 K": [700, 502, 310, 150], "600 K": [806, 608, 410, 219], "900 K": [847, 649, 451, 255]}, "third": {"300 K": [688, 490, 296, 129], "600 K": [786, 588, 390, 200], "900 K": [835, 637, 439, 244]}}, "conductivity_over_relaxation_time_1e18_per_ohm_m_s": {"300 K": [0.01, 0.1, 1.0, 8.7], "600 K": [0.0074, 0.074, 0.73, 6.8], "900 K": [0.0057, 0.057, 0.57, 5.4]}, "conductivity_over_relaxation_time_by_axis_1e18_per_ohm_m_s": {"best conducting": {"300 K": [0.019, 0.19, 1.8, 16], "600 K": [0.014, 0.14, 1.4, 13], "900 K": [0.011, 0.11, 1.1, 10]}, "second": {"300 K": [0.0078, 0.077, 0.75, 6.5], "600 K": [0.0057, 0.057, 0.56, 5.2], "900 K": [0.0045, 0.045, 0.44, 4.2]}, "third": {"300 K": [0.0043, 0.043, 0.42, 3.4], "600 K": [0.0027, 0.027, 0.27, 2.4], "900 K": [0.002, 0.02, 0.2, 1.8]}}, "fermi_level_below_the_valence_band_top_eV": {"300 K": [-0.14, -0.08, -0.02, 0.06], "600 K": [-0.36, -0.24, -0.12, 0.01], "900 K": [-0.6, -0.42, -0.24, -0.05]}, "conductivity_mass_in_electron_masses": {"300 K": [2.7, 2.7, 2.8, 3.2], "600 K": [3.8, 3.8, 3.9, 4.2], "900 K": [4.9, 4.9, 5.0, 5.2]}, "seebeck_mass_in_electron_masses": {"300 K": [5.0, 5.0, 5.1, 5.7], "600 K": [5.5, 5.5, 5.5, 5.5], "900 K": [5.1, 5.1, 5.1, 5.0]}, "highest_power_factor_over_relaxation_time_1e10_W_per_m_K2_s": {"300 K": 18, "600 K": 31, "900 K": 34}, "doping_at_that_power_factor_per_cm3": {"300 K": 1e+21, "600 K": 1e+21, "900 K": 1e+21}, "seebeck_coefficient_at_that_power_factor_microvolt_per_K": {"300 K": 143, "600 K": 216, "900 K": 252}, "gap_of_these_bands_eV": 4.52}, "ground_state": {"method": "r²SCAN", "program": "dft", "energy_above_hull_meV_per_atom": 4, "magnetic_order": "none"}, "notes_on_the_results": {"notes": ["The bands are r²SCAN's, corrected by a fit to HSE06's own levels at 52 k-points. Near the edges the fit misses a point that is left out of it by about 8 meV, on average.", "The bands have a gap of 4.52 eV, against a gap of 3.33 eV in r²SCAN with spin–orbit coupling.", "Within 0.3 eV of their top, the valence bands have maxima at a point near k = (0.42, 0, −0.18) (2 valleys), at a point near k = (0.46, 0.01, −0.4) (2 valleys, 0.08 eV lower), at the zone-boundary point k = (0, 1, 0) (one valley, 0.24 eV lower) and at the zone-boundary point k = (0, 0, 0.5) (one valley, 0.26 eV lower). Here k is in the reciprocal axes of the conventional cell. Near the conduction band's bottom the fit misses one of HSE06's own levels by 32 meV. Valleys with a barrier of under 15 meV between them count as one.", "The highest power factor is sought among the dopings of 10¹⁷ to 10²¹ per cm³ that give the coefficient the carriers' own sign, and leave the Fermi level within 0.5 eV of the gap. At 300, 600 and 900 K it is still rising at one of those limits."]}, "run_times": {"this_property": ["r²SCAN+SOC single point with band energies, 7 runs (16 atoms, 48 k-points): from 8 s (bands at 7 k-points) to 42 s (bands at 90 k-points) on 16 vCPUs, summing to 2.7 min.", "Gaussian-process model of a hybrid's correction to the bands, 4 runs: 2 to 3 s each on 4 vCPUs (AMD EPYC), summing to 10 s.", "HSE06+SOC single point with band energies, 3 runs (16 atoms, 3×3×3 k-mesh, light settings): from 73 s (bands at 12 k-points) to 4.6 min (bands at 18 k-points) on 16 vCPUs, summing to 7.6 min.", "BoltzTraP2, band interpolation and Boltzmann transport (16 atoms, 15 bands, 346 irreducible k-points): 9 s on 4 vCPUs (AMD EPYC).", "BoltzTraP2, band interpolation and search for valleys (16 atoms, 15 bands, 346 irreducible k-points): 5 s on 4 vCPUs (AMD EPYC).", "Together these used 2.8 vCPU-hours."]}}